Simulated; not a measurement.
{"formula": "GdMn4Al8", "space_group": "I4/mmm", "property": "Mössbauer parameters", "of": {"nucleus": "155Gd"}, "method": {"name": "r²SCAN", "program": "dft", "known_error": "In our tests its isomer shifts missed 17 measured ones by 0.02 mm/s on average, of a range of 0.7."}, "notes": ["The parameters are for atoms at rest. Velocities are for the γ ray of 86.5 keV. The coupling is eQVzz, for the ground level's tabulated quadrupole moment Q of +1270 mb (Stone, IAEA, INDC(NDS)-0833, 2021).", "The isomer shift is against a source in SmPd₃, from the density at the nucleus by a straight line that is fitted to the measured shifts of 17 sites. Thirteen of those sites are in closely related silicides, and none is in an oxide. In our tests on three metals, Vzz was 0.4 to 1.6 times the measured one.", "Spin–orbit coupling is left out, which can move the gradients at and beside Gd. In our tests it moved some heavy elements' by next to nothing, and Bi's in Bi₂Se₃ by over half.", "The gradients are those of the magnetic state, whose order, uneven filling of the orbitals or slight distortion can give a site a gradient or an asymmetry that the structure's symmetry forbids.", "The remaining notes are on the crystal's structure and ground state.", "r²SCAN can give a metal moments that are too large, or that the real one lacks, and can choose the wrong order."], "caution": "The crystal's structure or ground state is in some doubt; see the notes after the results.", "structure": {"cell": {"a": 8.843, "c": 5.224}, "sites": [["Gd", "2a", 0, 0, 0], ["Mn", "8f", 0.25, 0.25, 0.25], ["Al", "8i", 0.3428, 0, 0], ["Al", "8j", 0.2745, 0.5, 0]], "relaxed_in": "r²SCAN", "starting_structure": "a calculated one from the Open Quantum Materials Database"}, "values": {"sites": {"Gd": {"isomer_shift_mm_per_s": 0.47, "quadrupole_coupling_mm_per_s": 4.25, "Vzz_1e21_V_per_m2": 9.66, "asymmetry": 0, "Vzz_axis": "along c"}}}, "ground_state": {"method": "r²SCAN", "program": "dft", "energy_above_hull_meV_per_atom": 0, "magnetic_order": "ferrimagnetic", "kind_of_order_is_decided_in_this_method": false}, "notes_on_the_results": {"notes": ["No hyperfine field is given, since in our tests at Eu and Gd its contact part was 3 to 8 times the whole measured field.", "The remaining notes are on the crystal's structure and ground state.", "The magnetic order is undecided, since the lowest states are too close to rank with confidence."]}, "run_times": {"this_property": ["r²SCAN single point with electric field gradients, 2 runs (13 atoms, spin-polarised): 23 s (500 k-points) and 41 s (1,215 k-points) on 16 vCPUs (AMD EPYC)."]}}